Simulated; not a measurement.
{"formula": "LaNi2P2", "space_group": "I4/mmm", "property": "pair of antisites", "of": {"defect": "La and Ni on each other's sites", "ends_as": "another defect, in which an exchanged atom lies far from the site that it was given", "charge": 0}, "method": {"name": "r²SCAN supercell, relaxed in a fixed cell", "program": "dft", "known_error": "It wasn't checked against measurement; in our tests larger cells changed it by up to 0.52 eV, and may change it by more where the two atoms aren't neighbours or leave their sites."}, "notes": ["Two nearby atoms of unlike elements, from among La and Ni, were exchanged in a supercell of 60 atoms that repeats every 10.5 Å, and all atoms were relaxed in the fixed cell."], "caution": "Some of these results are doubtful; see the notes after them.", "structure": {"cell": {"a": 3.902, "c": 10.529}, "sites": [["La", "2a", 0, 0, 0], ["Ni", "4d", 0, 0.5, 0.25], ["P", "4e", 0, 0, 0.3559]], "relaxed_in": "r²SCAN", "starting_structure": "a measured one from the Crystallography Open Database"}, "values": {"energy_to_exchange_two_nearby_atoms_eV": 4.83}, "ground_state": {"method": "r²SCAN", "program": "dft", "energy_above_hull_meV_per_atom": 14, "magnetic_order": "none"}, "notes_on_the_results": {"notes": ["The cheapest pair that stays exchanged is La–Ni (5.09 Å), whose exchange takes 4.83 eV.", "The exchanged Ni ends 1.5 Å from the site that it was given, so the energy is that of what the swap turns into, and not of a plain pair of antisites. The distances that shorten by 0.4 Å or more, to under 3.6 Å, are 1 La–Ni from 3.90 to 2.94 Å, 2 Ni–P from 3.15 to 2.16 Å, 2 La–Ni from 3.90 to 3.17 Å, 1 Ni–P from 3.15 to 2.27 Å, 1 P–P from 3.03 to 2.18 Å, 1 La–P from 3.75 to 3.27 Å and 11 more, which may include new bonds. In all, 2 Ni, 1 La and 2 P move by 0.7 to 1.7 Å.", "The final run's finer k-points lowered the swap's energy by 0.09 eV, which is included. A learned potential (PET-OMat) gave DFT its first guess. It also pushed the atoms around this pair to look for other minima, and the lowest that it reached in that way led DFT to the form that counts. Also relaxed: La–Ni (5.09 Å) from its first guess, 0.64 eV higher. That comparison is only on the relaxation's coarser k-points. La–Ni (3.28 Å) doesn't count, since on relaxing one of the two atoms goes back to its own site. But the exchange of La–Ni (3.28 Å) then leaves another defect, with an atom of Ni 1.7 Å from the nearest Ni site. That takes only about 2.9 eV, on the relaxation's k-points and with no further check, so the crystal may disorder more easily than its swap suggests.", "The remaining notes are on the crystal's structure and ground state.", "Its cell's c ends 9% longer than in the measured structure from which it began, which is beyond the usual error."]}, "run_times": {"this_property": ["The learned potential PET-OMat, relaxations of a supercell with an antisite pair, 2 runs (60 atoms, 1 defect position): 29 to 46 s each on 16 vCPUs.", "r²SCAN relaxation in a fixed cell, 4 runs (60 atoms, 16 k-points): from 36 s (6 steps) to 99 s (19 steps) on 16 vCPUs (AMD EPYC), summing to 3.9 min.", "r²SCAN single point, 7 runs (60 atoms): from 41 s to 2.2 min (both of those: 16 k-points, spin-polarised) on 16 vCPUs, summing to 8.9 min.", "r²SCAN single point, 2 runs (5 atoms): 7 s (192 k-points) and 12 s (1,728 k-points) on 4 vCPUs (Intel Xeon).", "Together these used 3.8 vCPU-hours.", "Its runs, timed or not, include those on the perfect crystal."]}}